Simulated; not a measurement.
{"formula": "TaPd3Au4", "space_group": "C2/m", "property": "plasma frequency and Fermi velocity", "method": {"name": "r²SCAN", "program": "The DFT code and BoltzTraP2 26.3.1", "known_error": "In our tests on 28 metals, its plasma frequencies missed the measured ones by 13% in the median and were mostly too high, most of all in the magnets Fe and FeSn, at 1.7 and 2.6 times the measured."}, "notes": ["BoltzTraP2 interpolated the bands from 1158 irreducible k-points. The sums over the Fermi surface are at 300 K, without spin–orbit coupling. The plasma frequency is Drude's, unscreened. All electrons are taken to have one mean free path λ, which isn't calculated. Correlations that make electrons heavier are left out."], "values": {"plasma_frequency_eV": 3.77, "rms_fermi_velocity_1e5_m_per_s": 4.38, "resistivity_times_mean_free_path_1e-16_ohm_m2": 16.4, "lowest_plasma_frequency_eV": 3.13, "highest_plasma_frequency_eV": 4.18, "resistivity_times_mean_free_path_along_best_axis_1e-16_ohm_m2": 13.5, "resistivity_times_mean_free_path_along_worst_axis_1e-16_ohm_m2": 22.9}, "structure": {"cell": {"a": 5.63, "b": 11.383, "c": 4.913, "beta": 123.94}, "sites": [["Ta", "2a", 0, 0, 0], ["Pd", "2b", 0, 0.5, 0], ["Pd", "4h", 0, 0.119, 0.5], ["Au", "4g", 0, 0.2461, 0], ["Au", "4h", 0, 0.3769, 0.5]], "relaxed_in": "r²SCAN", "starting_structure": "a calculated one from the Alexandria database"}, "ground_state": {"method": "r²SCAN", "program": "dft", "energy_above_hull_meV_per_atom": 76, "magnetic_order": "none"}, "notes_on_the_results": {"notes": ["The plasma frequency is 4.18 eV at 6° from the normal to the bc plane, 3.92 at 6° from c and 3.13 along b, with a root mean square of 3.77. On their own k-mesh, these sums have 0.46 states per eV and atom at the Fermi level.", "The resistivity times λ is 13.5 × 10⁻¹⁶ Ω m² at 10° from the normal to the bc plane, 15.4 at 10° from c and 22.9 along b, with a harmonic mean of 16.4."]}, "run_times": {"this_property": ["r²SCAN single point with band energies, 5 runs (8 atoms, 384 k-points): from 12 s (bands at 320 k-points) to 19 s (bands at 1,158 k-points) on 16 vCPUs, summing to 77 s.", "BoltzTraP2, band interpolation and Boltzmann transport, 3 runs (8 atoms, 5 bands): from 6 s (164 irreducible k-points) to 15 s (1,158 irreducible k-points) on 4 vCPUs (AMD EPYC), summing to 28 s.", "Together these used 22 vCPU-minutes."]}}